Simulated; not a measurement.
{"formula": "Hf2TiS6", "space_group": "C2/m", "property": "point defect", "of": {"defect": "interstitial Hf"}, "method": {"name": "r²SCAN+rVV10 supercell at one k-point, searched from several starting structures in PBEsol, corrected for its size, and set against HSE06's band edges", "program": "VASP 6.6.1, with our DFT code for the band edges and the permittivity, and pydefect 0.10.1 for the correction"}, "notes": ["Only its likeliest places were calculated, so a lower one may have been missed. Only the nearest neighbours are listed, so longer bonds may be left out."], "caution": "Some of these results are doubtful; see the notes after them.", "structure": {"cell": {"a": 13.21, "b": 3.564, "c": 8.495, "beta": 105.65}, "sites": [["Hf", "4i", 0.3342, 0, 0.6719], ["Ti", "2a", 0, 0, 0], ["S", "4i", 0.0262, 0, 0.2949], ["S", "4i", 0.306, 0, 0.3623], ["S", "4i", 0.3689, 0, 0.9778]], "relaxed_in": "r²SCAN+rVV10", "starting_structure": "a calculated one from the Alexandria database"}, "values": {"host_band_gap_eV": 1.31, "stable_charges": [4, 3, 2, 1, 0], "further_charges_may_be_stable": true, "transition_levels": [{"charges": "+4/+3", "above_valence_band_eV": 1.23, "below_conduction_band_eV": 0.08, "kind": "shallow donor"}, {"charges": "+3/+2", "above_valence_band_eV": 1.26, "below_conduction_band_eV": 0.04, "kind": "shallow donor"}, {"charges": "+2/+1", "above_valence_band_eV": 1.29, "below_conduction_band_eV": 0.02, "kind": "shallow donor"}, {"charges": "+1/0", "above_valence_band_eV": 1.3, "below_conduction_band_eV": 0.0, "kind": "shallow donor"}], "formation_energy_with_fermi_level_at_valence_band_top_eV": {"+4": -4.97, "+3": -3.75, "+2": -2.48, "+1": -1.19, "0": 0.11}, "formation_energy_with_fermi_level_in_mid_gap_eV": -2.36, "growth_for_these_energies": {"favours_the_defect": "most", "chemical_potentials_from_elements_at_0_K_eV": {"Hf": -3.98}, "in_equilibrium_with": ["the phases into which the crystal would decompose, in its place", "solid HfS₂ from the Materials Project", "solid TiS₂ from the Materials Project", "solid Ti₁₃S₂₄ from the Materials Project"]}, "opposite_growth": {"chemical_potentials_from_elements_at_0_K_eV": {"Hf": -5.11}, "in_equilibrium_with": ["the phases into which the crystal would decompose, in its place", "solid HfS₂ from the Materials Project", "solid HfS₃ from the Materials Project"], "adds_to_formation_energy_eV": 1.13}}, "ground_state": {"method": "r²SCAN+rVV10", "program": "our DFT code", "energy_above_hull_meV_per_atom": 14, "magnetic_order": "none"}, "notes_on_the_results": {"notes": ["Charges from +4 to +2 were calculated, in a supercell of 54 atoms whose images lie 10.7 Å apart. There, at one mean-value k-point, away from Γ, VASP relaxed nine defect structures with PBEsol, and then, with r²SCAN+rVV10, the best at each charge that the defect held. A relaxation stops, often at its first step in the second functional, once it is predicted to gain under 4 meV more in the first or 8 meV in the second, and that gain is counted. One that runs out of steps may have up to 50 meV left. The size correction (after Kumagai and Oba) uses a static permittivity of 6 to over 200 by axis.", "Aligned by the mean electrostatic potential, HSE06's valence-band top lies 0.28 eV below r²SCAN+rVV10's, and its conduction-band bottom 0.31 eV above r²SCAN+rVV10's, whose gap is 0.71 eV with the supercell's settings. These values leave out spin–orbit coupling, which hardly changes the ground state's gap. Unless it is said below, a deep level stays put while those edges move, so its depth changes by that edge's shift.", "The level (+4/+3) is shallow: no deeper state of its electron was found by a search that began in PBEsol, and a hydrogen-like model with a calculated band mass of 0.8 free-electron masses binds it by roughly 0.08 eV. The level (+3/+2) is shallow: no deeper state of its electron was found by a search that began in PBEsol, and a hydrogen-like model with a calculated band mass of 0.8 free-electron masses binds it by roughly 0.045 eV. The level (+2/+1) is shallow: no supercell had that charge, and a hydrogen-like model with a calculated band mass of 0.8 free-electron masses binds it by roughly 0.02 eV. The level (+1/0) is shallow: no supercell had that charge, and a hydrogen-like model with a calculated band mass of 0.8 free-electron masses binds it by under 0.01 eV.", "At a charge of +4, it has 6 S at 2.49 to 2.56 Å.", "These energies put the crystal 14 meV per atom above its competing phases of other formulas, which is within the functional's error, so it is taken as level with them, which narrows the chemical potentials' range or fixes them. From its element at 0 K, whatever else that would form, it costs 3.98 eV less.", "Where Hf has a partly filled d or f shell, its levels are less sure, since r²SCAN misplaces such a shell. No run was made at a charge of +1 and 0, so a deeper state there isn't ruled out. No run was made at a negative charge, since the search stops where PBEsol shows no level of the defect's own for more electrons, so such a state isn't ruled out.", "With the Fermi level less than 1.25 eV above the valence-band top its energy is below zero, so it would form until it had pushed the Fermi level back.", "The remaining notes are on the crystal's structure and ground state.", "At its size, the gap in r²SCAN+rVV10 is typically 20 to 40% too narrow, by our tests, and can be under half the real one."], "on_the_method": {"known_error": "This sort of defect wasn't checked systematically, but donors' levels deeper than 0.1 eV were 0.4 eV from measured ones on average, and anion vacancies' 0.6 eV; formation energies were 0.5 eV off for Schottky and Frenkel pairs, nearly all in halides, and a like calculation of neutral oxygen vacancies was 0.8 eV off."}}, "run_times": {"this_property": ["Our DFT code, r²SCAN single point, 2 runs (9 atoms): 7 s (60 k-points) and 16 s (225 k-points) on 4 vCPUs (AMD EPYC).", "Our DFT code, r²SCAN single point with band energies (9 atoms, 120 k-points, bands at 206 k-points): 10 s on 16 vCPUs (AMD EPYC).", "Our DFT code, r²SCAN single point with band energies (9 atoms, 120 k-points, bands at 52 k-points): 15 s on 4 vCPUs (AMD EPYC).", "Our DFT code, HSE06 single point with band energies (9 atoms, 96 k-points, bands at 8 k-points): 60 min on 16 vCPUs (AMD EPYC).", "Our DFT code, r²SCAN single point with band energies (9 atoms, 135 k-points, bands at 4 k-points): 9 s on 4 vCPUs (AMD EPYC).", "Our DFT code, r²SCAN DFPT Γ-point phonons, permittivity and Born charges with their ground state (9 atoms, 225 k-points, further k-points of its own for the field's response): 67 s on 16 vCPUs (AMD EPYC).", "Our DFT code, r²SCAN DFPT Γ-point phonons with their ground state (9 atoms, 960 k-points): 1.7 min on 16 vCPUs (AMD EPYC).", "pydefect, finite-size charge corrections, 16 runs: 2 to 5 s each on 4 vCPUs (Intel Xeon), summing to 41 s.", "Its runs, timed or not, include those on the perfect crystal, and any on an element, but not those behind its hull of competing phases."]}}